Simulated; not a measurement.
{"formula": "NaAlVF6", "space_group": "P-31c", "property": "effective masses", "method": {"name": "r²SCAN+U without spin–orbit coupling or phonons, as the bare bands' conductivity masses, averaged over each edge's carriers at 300 K", "program": "The DFT code and BoltzTraP2 26.3.1"}, "notes": ["A carrier's mass is the harmonic mean over directions.", "The distance to the next band is the least at one k-point, among the states within 0.1 eV of the edge.", "The masses are averaged over magnetic domains.", "The moments are held in their order, which a real crystal may have lost at 300 K. Another order, even of nearly the same energy, can halve or double a heavy mass.", "Values are capped at 50 mₑ. A heavier mass is only rough, and the interpolation's noise can make it far too light.", "These masses can depend strongly on the U, and with the same U two codes differed by a quarter in one of our tests. Real carriers in such a crystal may hop as small polarons, which are left out.", "The remaining notes are on the crystal's structure and ground state.", "In our tests on five chlorides and bromides, the gap in r²SCAN with a U was up to 1.5 eV too narrow. We have tested no fluoride, whose gap may be several eV too narrow.", "r²SCAN+U can choose the wrong magnetic order, or give one to a crystal that really has none."], "caution": "Some of these results are doubtful; see the notes after them.", "values": {"electron_mass_mₑ": 0.59, "electron_masses_by_direction_mₑ": {"in the ab plane": 0.58, "along c": 0.61}, "electron_density_of_states_mass_mₑ": 0.59, "effective_density_of_conduction_states_at_300_K_per_cm3": 1.1e+19, "distance_to_the_next_conduction_band_of_its_spin_eV": 0.67, "hole_mass_mₑ": "over 50", "hole_masses_by_direction_mₑ": {"in the ab plane": "over 50", "along c": "over 50"}, "hole_density_of_states_mass_mₑ": "over 50", "distance_to_the_next_valence_band_of_its_spin_eV": 0.0}, "structure": {"cell": {"a": 5.201, "c": 9.402}, "sites": [["Na", "2b", 0, 0, 0], ["Al", "2c", "1/3", "2/3", 0.25], ["V", "2d", "2/3", "1/3", 0.25], ["F", "12i", 0.0393, 0.3811, 0.1426]], "relaxed_in": "r²SCAN+U (U = 1 eV on V)", "starting_structure": "a calculated one from the Alexandria database"}, "ground_state": {"method": "r²SCAN+U", "program": "dft", "energy_above_hull_meV_per_atom": 16, "magnetic_order": "antiferromagnetic", "kind_of_order_is_decided_in_this_method": false}, "notes_on_the_results": {"notes": ["Holes: 110 mₑ in the ab plane and 320 along c, with a harmonic mean of 140. Their density-of-states mass, with all bands and valleys, is 55 mₑ. At the edge's own wavevector, the next band of its spin lies 0.01 eV lower. Among the states within 0.1 eV of the edge, that vertical distance falls to zero.", "The magnetic cell is twice as large as the crystal's primitive cell. That folds the bands, so the next band can be the same one, brought from another wavevector.", "The interpolation failed our checks on a uniform k-mesh of 128 points, so these masses are from one of 924, with any finer points near the band edges.", "The remaining notes are on the crystal's structure and ground state.", "The magnetic order is undecided, since the lowest states are too close to rank with confidence.", "The gap depends on the order: in r²SCAN+U and on the same k-points, another state, with a net moment of 3.0 μB per formula unit, has a gap that is 0.14 eV narrower."], "on_the_method": {"known_error": "We have no test on magnets or on bands as narrow as its holes', whose masses depend strongly on the functional and the U, and whose real carriers often hop as small polarons."}}, "run_times": {"this_property": ["r²SCAN+U single point with band energies, 18 runs (36 atoms, 96 k-points, spin-polarised): from 23 s (bands at 1 k-point) to 9.2 min (bands at 1,114 k-points) on 16 vCPUs (Intel Xeon), summing to 47 min.", "BoltzTraP2, band interpolation and Boltzmann transport, 2 runs (36 atoms, 14 bands): 6 s (247 irreducible k-points) and 10 s (713 irreducible k-points) on 4 vCPUs.", "BoltzTraP2, band interpolation and Boltzmann transport (36 atoms, 14 bands, 2,337 irreducible k-points): 44 s on 32 vCPUs (AMD EPYC).", "Together these used 13 vCPU-hours."]}}